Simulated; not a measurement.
{"formula": "LaFe2Ge2", "space_group": "I4/mmm", "property": "plasma frequency and Fermi velocity", "method": {"name": "r²SCAN", "program": "The DFT code and BoltzTraP2 26.3.1", "known_error": "In our tests on 28 metals, its plasma frequencies missed the measured ones by 13% in the median and were mostly too high, most of all in the magnets Fe and FeSn, at 1.7 and 2.6 times the measured."}, "notes": ["BoltzTraP2 interpolated the bands from 210 irreducible k-points. The sums over the Fermi surface are at 300 K, without spin–orbit coupling. The plasma frequency is Drude's, unscreened. All electrons are taken to have one mean free path λ, which isn't calculated. Correlations that make electrons heavier are left out.", "These are the figures of the magnetic order that is given, and can change much with that order.", "The remaining notes are on the crystal's structure and ground state.", "r²SCAN puts the magnetic metals Cr, Fe and Co too low in energy beside many of their compounds, so one that has been made can seem unstable, most of all where that element is among its competing phases.", "r²SCAN can give a metal moments that are too large, or that the real one lacks, and can choose the wrong order."], "structure": {"cell": {"a": 4.085, "c": 10.977}, "sites": [["La", "2a", 0, 0, 0], ["Fe", "4d", 0, 0.5, 0.25], ["Ge", "4e", 0, 0, 0.3788]], "relaxed_in": "r²SCAN", "starting_structure": "a calculated one from the Materials Project"}, "values": {"plasma_frequency_eV": 3.61, "rms_fermi_velocity_1e5_m_per_s": 3.92, "resistivity_times_mean_free_path_1e-16_ohm_m2": 18.5, "lowest_plasma_frequency_eV": 3.49, "highest_plasma_frequency_eV": 3.84, "resistivity_times_mean_free_path_along_best_axis_1e-16_ohm_m2": 16.8, "resistivity_times_mean_free_path_along_worst_axis_1e-16_ohm_m2": 19.6, "spin_polarisation_of_current_percent": 58}, "ground_state": {"method": "r²SCAN", "program": "dft", "energy_above_hull_meV_per_atom": 43, "magnetic_order": "ferromagnetic"}, "notes_on_the_results": {"notes": ["The plasma frequency is 3.49 eV in the ab plane and 3.84 along c, with a root mean square of 3.61.", "The resistivity times λ is 19.6 × 10⁻¹⁶ Ω m² in the ab plane and 16.8 along c, with a harmonic mean of 18.5.", "The mean plasma frequency is 3.21 eV for the majority spin and 1.65 eV for the minority spin, which add in squares. In these sums the two spins have 0.16 and 0.44 states per eV and atom, with root-mean-square velocities of 6.76 and 2.09 × 10⁵ m/s. With one relaxation time, the current's spin polarisation is 58%, in favour of the majority spin."]}, "run_times": {"this_property": ["r²SCAN single point with band energies (5 atoms, 1,152 k-points, bands at 89 k-points, spin-polarised): 25 s on 4 vCPUs (AMD EPYC).", "r²SCAN single point with band energies, 2 runs (5 atoms, 1,152 k-points, spin-polarised): 13 s (bands at 210 k-points) and 31 s (bands at 320 k-points) on 16 vCPUs (AMD EPYC).", "BoltzTraP2, band interpolation and Boltzmann transport, 2 runs (5 atoms, 8 bands): 6 s (89 irreducible k-points) and 7 s (210 irreducible k-points) on 4 vCPUs (AMD EPYC).", "Together these used 14 vCPU-minutes."]}}